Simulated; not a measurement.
{"formula": "K2SiSe3", "space_group": "C2/m", "property": "band gap", "method": {"name": "HSE06, without phonons or spin–orbit coupling, but for the values that name the coupling", "program": "dft", "known_error": "In our tests on 150 semiconductors to which it gave 1 to 4 eV, HSE06 missed the measured gap by 0.3 eV on average, and was up to about 1 eV too narrow in ionic ones."}, "notes": ["Coordinates of k are in the reciprocal axes of the conventional cell."], "values": {"band_gap_eV": 2.77, "gap_type": "indirect", "valence_top_at": "Γ", "conduction_bottom_at": "zone-boundary point k = (1, 0, −0.5)", "least_direct_gap_eV": 2.9, "least_direct_gap_at": "zone-boundary point k = (1, 0, −0.5)", "band_gap_with_spin_orbit_eV": 2.76}, "structure": {"cell": {"a": 13.342, "b": 6.889, "c": 9.555, "beta": 124.6}, "sites": [["K", "4i", 0.0866, 0, 0.3713], ["K", "4i", 0.3123, 0, 0.1846], ["Si", "4i", 0.3794, 0, 0.8148], ["Se", "4g", 0, 0.2486, 0], ["Se", "4i", 0.1986, 0, 0.7755], ["Se", "4i", 0.3854, 0, 0.5874]], "relaxed_in": "r²SCAN+rVV10", "starting_structure": "a calculated one, made by putting other elements into a structure from the Materials Project or the Crystallography Open Database and relaxing it with the learned potential PET-OMat"}, "ground_state": {"method": "r²SCAN+rVV10", "program": "dft", "energy_above_hull_meV_per_atom": 0, "band_gap_eV": 2.19, "magnetic_order": "none"}, "notes_on_the_results": {"notes": ["The gap with spin–orbit coupling is HSE06's, less the 0.01 eV that the coupling takes from the gap in r²SCAN on this structure."]}, "run_times": {"this_property": ["HSE06 single point with band energies (12 atoms, 30 k-points, bands at 5 k-points): 22 s on 16 vCPUs (Intel Xeon).", "r²SCAN single point, 2 runs (12 atoms): 18 s (30 k-points) and 31 s (108 k-points) on 4 vCPUs (Intel Xeon).", "r²SCAN single point with band energies (12 atoms, 30 k-points, bands at 62 k-points): 23 s on 16 vCPUs (Intel Xeon).", "r²SCAN single point with band energies (12 atoms, 30 k-points, bands at 11 k-points): 19 s on 4 vCPUs (Intel Xeon).", "r²SCAN+SOC single point with band energies (12 atoms, 30 k-points, with a search for the band edges over many further k-points): 24 s on 16 vCPUs (Intel Xeon).", "Together these used 23 vCPU-minutes.", "Of these, the runs added for a study of the band edges with spin–orbit coupling (methods run: r²SCAN, r²SCAN+SOC) used 17 vCPU-minutes.", "A calculation may also rest on runs that weren't added for it."]}}